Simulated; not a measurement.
{"formula": "YPt4CuAl2", "space_group": "R-3m", "property": "relaxed structure and formation energy", "method": {"name": "r²SCAN", "program": "our DFT code", "known_error": "On alloys and other crystals with few anions or none in our tests, it missed measured formation enthalpies by 0.05 eV per atom and volumes by 1.5% on average. Its competing phases and elements may have used any of our builds. Put on one zero, their energies agreed within 0.13 meV per atom in nine of ten, but about one magnetic run in fifty ended in another state."}, "notes": ["A learned potential took the relaxation's first steps, and DFT finished it. No distortion of lower symmetry was looked for, except any that an order of spins or orbitals brings, so the crystal may be unstable against one.", "The values with spin–orbit coupling rest on a further run, with no atom moved. All the others leave it out. In our tests on six compounds, our DFT code and VASP differed by 0.01 eV per atom on average in the coupling's effect on the formation energy.", "The hull is built from a list of measured and predicted phases of these elements, in the same method. Most of those were relaxed by a learned potential and then loosely by DFT, which in a few left the potential's cell as it was.", "In our tests the cohesive energies of 22 transition metals missed by 0.4 eV per atom on average, and a compound carries its elements' errors in proportion.", "The states at the Fermi level are averaged over about 0.1 eV.", "A label such as Pt1 counts that element's sites, in the structure's order.", "The formation energy is relative to hcp Y (ferromagnetic in r²SCAN, unlike the real metal; the moments lower that metal by about 40 meV per Y atom), fcc Pt, fcc Cu and fcc Al.", "Our list of phases has no other structure of this formula, so none was compared."], "structure": {"cell": {"a": 4.229, "c": 25.605}, "sites": [["Y", "3a", 0, 0, 0], ["Pt", "6c", 0, 0, 0.1322], ["Pt", "6c", 0, 0, 0.4021], ["Cu", "3b", 0, 0, 0.5], ["Al", "6c", 0, 0, 0.2377]], "relaxed_in": "r²SCAN", "before_relaxation": {"source": "a calculated one from the Alexandria database", "space_group": "R-3m", "cell": {"a": 4.292, "c": 25.328}, "sites": [["Y", "3a", 0, 0, 0], ["Pt", "6c", 0, 0, 0.1303], ["Pt", "6c", 0, 0, 0.4005], ["Cu", "3b", 0, 0, 0.5], ["Al", "6c", 0, 0, 0.2382]]}}, "values": {"formation_energy_eV_per_atom": -0.95, "energy_above_hull_meV_per_atom": 92, "cohesive_energy_eV_per_atom": 5.69, "band_gap_eV": 0.0, "states_at_fermi_level_per_eV_per_atom": 0.42, "unenhanced_sommerfeld_coefficient_mJ_per_K2_per_mol_of_atoms": 1.0, "density_g_per_cm3": 12.39, "volume_Å3_per_atom": 16.53, "magnetic_order": "none", "formation_energy_with_spin_orbit_eV_per_atom": -0.922, "band_gap_with_spin_orbit_eV": 0.0, "states_at_fermi_level_with_spin_orbit_per_eV_per_atom": 0.38, "dimensions_of_bonding": 3, "is_polar": false, "nearest_neighbours_Å": {"Pt–Cu": 2.51, "Pt–Al": 2.54, "Y–Pt": 3.01}, "neighbours": {"Y": "8 Pt (6 at 3.01 and 2 at 3.38 Å) and 6 Al at 3.46 Å", "Pt1": "3 Cu at 2.60 Å, 4 Al (3 at 2.61 and 1 at 2.70 Å), 6 Pt (3 at 2.93 and 3 at 3.01 Å) and 1 Y at 3.38 Å", "Pt2": "1 Cu at 2.51 Å, 3 Al at 2.54 Å, 3 Pt at 2.93 Å and 3 Y at 3.01 Å", "Cu": "8 Pt (2 at 2.51 and 6 at 2.60 Å) [cube]", "Al": "7 Pt (3 at 2.54, 3 at 2.61 and 1 at 2.70 Å), 3 Cu at 3.04 Å and 3 Y at 3.46 Å"}, "lowest_mixture_of_other_formulas": [{"formula": "YPt5Al2", "space_group": "I4/mmm", "share_of_atoms": 0.5, "formation_energy_eV_per_atom": -1.141, "structure_is_by_analogy": true}, {"formula": "YPt3Al2", "space_group": "P6_3/mmc", "share_of_atoms": 0.375, "formation_energy_eV_per_atom": -1.257, "structure_is_from": "OQMD"}, {"formula": "Cu", "share_of_atoms": 0.125}], "energy_above_that_mixture_meV_per_atom": 92}, "notes_on_the_results": {"notes": ["No lower state came from starting with parallel spins."]}, "run_times": {"relaxation_and_ground_state": ["The learned potential PET-MAD, first guess at the structure, which DFT may not use (8 atoms): 10 s on 4 vCPUs (AMD EPYC).", "Our DFT code, r²SCAN single point, 5 runs (8 atoms): from 10 s (81 k-points, spin-polarised) to 20 s (338 k-points, spin-polarised, light settings) on 4 vCPUs (Intel Xeon), summing to 80 s.", "Our DFT code, r²SCAN relaxation (8 atoms, 338 k-points, 6 steps): 9 s on 16 vCPUs (AMD EPYC).", "Our DFT code, r²SCAN single point with band energies (8 atoms, 392 k-points, bands at 208 k-points): 8 s on 16 vCPUs (AMD EPYC).", "Our DFT code, r²SCAN single point with density of states (8 atoms, 196 k-points, 1,568-point k-mesh for the density of states): 17 s on 4 vCPUs (Intel Xeon).", "Our DFT code, r²SCAN+SOC single point with density of states (8 atoms, 196 k-points, 1,568-point k-mesh for the density of states): 17 s on 16 vCPUs (AMD EPYC).", "Together these used 16 vCPU-minutes."]}}